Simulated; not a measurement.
{"formula": "LaHfPd4Al2", "space_group": "P-6m2", "property": "optical response and colour of a metal", "method": {"name": "r²SCAN", "program": "dft", "known_error": "In our tests on 21 metals, its reflectance near 633 nm missed the measured one by 4 percentage points in the median, but by 19 to 28 in copper, TiN and AuAl₂, and in an earlier test by 38 in VN."}, "notes": ["The spectrum is that of independent particles, without local fields or spin–orbit coupling. The free electrons' damping isn't calculated, but taken as 0.1 eV. The transitions between bands are smeared by 0.1 eV, and their lifetimes, which would smooth peaks and dips, are left out.", "A reflectance is a flat surface's at normal incidence, and the colour is that of its mirror reflection in daylight. They and ε are means over polarisations. The film is free-standing and has that mean ε, and the sunlight is AM1.5G. The sphere is far smaller than the wavelength, and a value for a range is a mean over photon energy. The dip is the lowest clear local minimum from 390 to 750 nm, and its place is only rough.", "r²SCAN misplaces the f levels of La, so the transitions from or to them are unreliable.", "The lowest plasmon is taken as the first energy at which ε₁ rises through zero with an ε₂ under 2, or under 5 if that zero is sharp. The strongest peak of energy loss can lie far higher. Over 8 eV ε₁ often grazes zero, so the plasmon can be many eV wide, and another zero could have counted. Its energy hasn't been tested against measurement."], "structure": {"cell": {"a": 4.351, "c": 9.144}, "sites": [["La", "1a", 0, 0, 0], ["Hf", "1d", "1/3", "2/3", 0.5], ["Pd", "2g", 0, 0, 0.3477], ["Pd", "2h", "1/3", "2/3", 0.1961], ["Al", "2i", "2/3", "1/3", 0.2805]], "relaxed_in": "r²SCAN", "starting_structure": "a calculated one from the Open Quantum Materials Database"}, "values": {"unscreened_plasma_energy_of_free_electrons_eV": 4.25, "least_unscreened_plasma_energy_over_polarisations_eV": 2.5, "polarisation_of_plasmon_and_onset": "across c", "lowest_plasmon_eV": 12.81, "interband_onset_eV": null, "reflectance_percent": {"450 nm": 42, "550 nm": 32, "633 nm": 43, "650 nm": 44}, "permittivity_at_633_nm": {"ε1": -1.1, "ε2": 9.6}, "dip_in_reflectance": {"wavelength_nm": 540, "reflectance_percent": 32}, "interband_ε2": {"0.5 eV": 77, "0.75 eV": 34, "1 eV": 24, "1.25 eV": 17, "1.5 eV": 13, "2 eV": 9.2, "3 eV": 13, "5 eV": 8.3}, "plasmonic_quality_−ε1/ε2_at_633_nm": 0.11, "colour_CIELAB": {"L*": 67, "a*": 9, "b*": -6, "C*": 11}, "sunlight_absorbed_by_an_opaque_piece_percent": 42, "daylight_through_a_10_nm_film_percent": 44, "width_of_hyperbolic_range_eV": 0.0, "absorption_of_a_small_sphere_in_water_um2_per_um3": {"400 to 700 nm": 19, "700 to 1350 nm": 7.6}, "mean_interband_ε2_from_800_to_2500_nm": 28}, "ground_state": {"method": "r²SCAN", "program": "dft", "energy_above_hull_meV_per_atom": 31, "magnetic_order": "none"}, "notes_on_the_results": {"notes": ["The free electrons' plasma energy is 4.25 eV (4.9 across c and 2.5 along c). The plasmon is given for light polarised across c, where the crystal conducts best. That polarisation's ε₁ first rises through zero at 2.07 eV, but with an ε₂ of 7.5 that is too damped to count as a plasmon. The lowest zero that is sharp, or has little loss, is the plasmon at 12.81 eV.", "Up to 8 eV, the mean ε₂ of the transitions between bands has local peaks of 13 at 2.9 eV and 8.5 at 5.1 eV. For light polarised across c, the ε₂ of the transitions between bands is already over 1 at 0.3 eV, the lowest energy that is looked at, so no onset is given. A clear window, in which it stays under 1 just above the plasmon, is looked for only where the plasmon lies under 5 eV.", "At 633 nm, by axis, ε is −0.60 + 7.3i across c and −2.0 + 14i along c. Depending on the polarisation, it reflects 39% across c and 51% along c, a contrast of 12 points.", "Between 0.5 and 5 eV, a small sphere of it in water absorbs with its most prominent peak at 4.60 eV, where its cross-section for each volume is 61 μm² per μm³ and ε is −0.39 + 6.3i. The sphere's plasmon needs ε₁ near −3.5 and a small ε₂.", "From 3.44 eV to 3.78 eV, ε₁ is negative for one polarisation and positive for another, and that is the widest of several such stretches. But to count as hyperbolic it has to be larger in size than ε₂ in both, and no such range is 0.05 eV wide. Within that stretch it comes nearest at 3.68 eV, where ε is −1.5 + 11i across c and 0.66 + 11i along c."]}, "run_times": {"this_property": ["r²SCAN single point with independent-particle optics (8 atoms, 500 k-points, 140 bands, k·p interpolation between the k-points): 1.7 min on 4 vCPUs (AMD EPYC)."]}}